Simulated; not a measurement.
{"formula": "Ti8Nb2CrSb5", "space_group": "I422", "property": "orbital make-up of the electronic states", "method": {"name": "r²SCAN, with Löwdin's projections of the states", "program": "our DFT code", "known_error": "In our tests on 61 crystals, our DFT code and VASP agreed within 0.05 eV on a centre and 1 point on a share nine times in ten, but another choice of orbitals often changes a share by 10 to 60% of itself, and typically moves a centre by 0.1 eV, or by 0.3 for an early metal's d and 0.7 for a metal's p."}, "notes": ["Our DFT code projects the states on free atoms' orbitals, made orthogonal by Löwdin's method, and our own script averages over energy, so counts and shares are approximate.", "A shell's centre is the mean energy of the middle 80% of its filled states, over all its element's atoms, and its marks are the means around their 10% and 90% points. Its count includes its share of the bonds, so a formally empty shell has one too.", "Energies are from the Fermi level, and states are counted down to −17 eV. A shell may have gaps between its marks, so its centre is a mean and needn't be a level. Weight in a distant band can pull a mark far out, and the centre too.", "Densities of states are of both spins, and are converged to about 5%, except beside narrow peaks and in dips. Those at the Fermi level are averaged over about 0.1 eV, so beside a steep edge they take in its tail.", "The rest of the states lies in shells that aren't named, such as most elements' outer s, or in no orbital, as between the atoms. Most metals' empty p shells aren't projected on, so their neighbours' counts and shares take in part of that weight.", "These states are calculated without spin–orbit coupling, which would split Sb 5p.", "The remaining notes are on the crystal's structure and ground state.", "r²SCAN puts the magnetic metals Cr, Fe and Co too low in energy beside many of their compounds, so one that has been made can seem unstable, most of all where that element is among its competing phases.", "r²SCAN can give a metal moments that are too large, or that the real one lacks, and can choose the wrong order."], "structure": {"cell": {"a": 10.499, "c": 5.326}, "sites": [["Ti", "16k", 0.0725, 0.2207, 0.7623], ["Nb", "4c", 0, 0.5, 0], ["Cr", "2a", 0, 0, 0], ["Sb", "2b", 0, 0, 0.5], ["Sb", "8j", 0.3324, 0.8324, 0.25]], "relaxed_in": "r²SCAN", "starting_structure": "a calculated one, made by putting other elements into a structure from the Materials Project or the Crystallography Open Database and relaxing it with the learned potential PET-OMat"}, "values": {"filled_shells": {"Ti 3d": {"electrons_per_atom": 3.0, "centre_eV": -1.48, "lower_mark_eV": -4.4, "upper_mark_eV": -0.3}, "Nb 4d": {"electrons_per_atom": 4.5, "centre_eV": -2.16, "lower_mark_eV": -5.3, "upper_mark_eV": -0.5}, "Cr 3d": {"electrons_per_atom": 5.0, "centre_eV": -1.91, "lower_mark_eV": -3.6, "upper_mark_eV": -0.6}, "Sb 5s": {"electrons_per_atom": 1.5, "centre_eV": -10.51, "lower_mark_eV": -11.3, "upper_mark_eV": -7.8}, "Sb 5p": {"electrons_per_atom": 3.7, "centre_eV": -3.96, "lower_mark_eV": -5.6, "upper_mark_eV": -2.1}}, "states_at_the_fermi_level_per_eV_per_atom": 0.81, "mean_states_per_eV_per_atom_in_ranges_from_the_fermi_level": {"−1.5 to 0 eV": 0.95, "−0.3 to 0 eV": 0.81, "0 to 0.3 eV": 0.71, "0 to 1.5 eV": 0.97}, "shares_at_the_fermi_level_percent": {"Ti 3d": 68, "Nb 4d": 14, "Cr 3d": 7, "Sb 5p": 4, "the rest": 7}, "states_at_the_fermi_level_per_eV_per_atom_of_its_element": {"Ti 3d": 1.09, "Nb 4d": 0.89, "Cr 3d": 0.88, "Sb 5s": 0.012, "Sb 5p": 0.092}}, "ground_state": {"method": "r²SCAN", "program": "our DFT code", "energy_above_hull_meV_per_atom": 49, "magnetic_order": "antiferromagnetic"}, "notes_on_the_results": {"notes": ["Within 1.5 eV of the Fermi level the density of states, per eV and atom and averaged over about 0.1 eV, is highest (1.28) at +1.35 eV. Within 1.5 eV of the Fermi level it is lowest (0.57) at −1.40 eV."]}, "run_times": {"this_property": ["Our DFT code, r²SCAN single point with density of states (32 atoms, 112 k-points, 637-point k-mesh for the density of states, spin-polarised): 6.9 min on 16 vCPUs (AMD EPYC)."]}}